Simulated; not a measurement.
{"material": "amorphous Si₅₅Al₄₅ oxynitride with 38% N", "family": "silicate glasses and oxynitrides", "design": {"base": "Al", "second": "Si", "second_percent": 55, "third": null, "third_percent": 0, "fourth": null, "fourth_percent": 0, "nitrogen": 38}, "nominal_atomic_percent": {"Al": 18.06, "N": 22.75, "O": 37.12, "Si": 22.07}, "method": "One cell of this glass, which learned potentials quenched from the melt and DFT then relaxed. One cell's values scatter about the glass's. Springs kept the hot anions from pairing. So fast a quench leaves more disorder than a real glass has, and the composition may really crystallise or unmix. VASP then calculated the cells in r²SCAN+rVV10 at one k-point, without spin. A cell counts as relaxed if no force is over 0.15 eV/Å. A learned potential proposes how the ions follow a strain or a field, and directions in which it slides are pinned. That can leave one cell's modulus a fifth too high. The moduli are Voigt's averages, an upper bound. Neighbours are counted within 1.32 times the cation's usual distance to its three nearest anions, and their means are over the cations. The mean bond length averages each kind of bond's median. The formation energy is from the elements' crystals and molecules, whose runs had their own cutoff and k-meshes, with no correction. The electrons' responses are plain r²SCAN's. The spectrum is of independent electrons on a finer mesh, with the empty bands raised by HSE06's shift. Tauc's line is fitted where α is 30,000 to 200,000 per cm, and no gap is given where it ends well below the cells' lowest transitions. The index is at 633 nm, from ε∞ in a finite field, with that spectrum's dispersion.", "check_against_measurements": {"summary": "Against measurements on dense films and bulk glasses of oxides and oxynitrides, this method's mean error, and its root-mean-square error in a change, were: density 1% low and 5% (45 cases); Young's modulus 18% low and 21% (29 cases); index 1% high and 3% (34 cases); dielectric constant κ 3% low and 37% (76 cases); Tauc gap 13% low and 23% (31 cases, and 1 with no value). Over amorphous materials of all sorts, they were 1% high and 2% for 50 bond lengths, and 1% high and 13% for 53 coordination numbers. No formation energy or thermal conductivity was compared.", "properties": {"density": {"bar": "met", "least_change_taken_as_resolved": "12%"}, "Young's modulus": {"bar": "missed, with an error in a change of 21% (23% among films), against a bar of 11% and 64% for predicting no change", "least_change_taken_as_resolved": "26%"}, "refractive index": {"bar": "missed, with an error in a change of 4.1% among films, against a bar of 3.5% and 19% for predicting no change", "least_change_taken_as_resolved": "7%"}, "dielectric constant κ": {"bar": "missed, with an error in a change of 37% (45% among films), against a bar of 15% and 90% for predicting no change", "least_change_taken_as_resolved": "57%"}, "Tauc gap": {"bar": "missed, with an error in a change of 23%, against a bar of 9% and 39% for predicting no change", "least_change_taken_as_resolved": "26%"}, "mean bond length": {"bar": "missed, with an error in a change of 2.7% among films, against a bar of 2% and 22% for predicting no change", "least_change_taken_as_resolved": "4%"}, "mean coordination number": {"bar": "missed, with an error in a change of 13% (15% among films), against a bar of 10% and 69% for predicting no change", "least_change_taken_as_resolved": "17%"}}}, "atoms_in_the_cell": {"Al": 18, "N": 22, "O": 36, "Si": 21}, "density_g_per_cm3": 2.976, "youngs_modulus_gpa": 165.527, "mean_coordination": 4.231, "mean_bond_length_angstrom": 1.77, "formation_energy_ev_per_atom": -2.292, "static_dielectric_constant": 8.329, "refractive_index": 1.786, "tauc_gap_ev": 5.135, "bulk_modulus_gpa": 108.569, "shear_modulus_gpa": 66.429, "electronic_dielectric_constant": 3.124, "hse06_gap_between_levels_at_gamma_ev": 4.166, "failures": [], "structure_from_the_learned_potential": {"cubic_cell_side_angstrom": 10.318, "positions_angstrom": {"Al": [[7.097, 10.236, 7.41], [0.432, 9.897, 0.801], [2.459, 1.723, 2.996], [0.635, 3.508, 7.972], [4.462, 6.995, 2.397], [9.675, 5.501, 1.435], [9.986, 9.429, 7.754], [6.242, 9.003, 9.546], [3.077, 2.193, 10.15], [3.108, 9.331, 9.42], [5.906, 6.042, 5.062], [0.226, 3.726, 3.377], [4.712, 3.1, 1.947], [8.481, 5.238, 6.937], [0.887, 0.971, 5.178], [8.183, 3.453, 9.468], [5.186, 5.361, 7.687], [0.673, 8.009, 4.086]], "N": [[3.832, 1.413, 1.607], [7.607, 5.682, 5.381], [8.535, 9.476, 6.547], [8.101, 5.034, 0.257], [5.49, 5.829, 1.359], [7.399, 9.477, 3.844], [1.213, 5.307, 7.81], [1.071, 2.141, 6.884], [1.197, 9.954, 6.674], [5.147, 3.643, 7.075], [0.771, 7.988, 8.193], [8.956, 9.984, 1.306], [0.432, 6.462, 0.249], [7.38, 0.036, 9.191], [9.103, 2.13, 10.274], [6.51, 3.551, 2.361], [4.925, 6.659, 6.432], [4.883, 9.326, 5.342], [3.166, 6.71, 1.04], [0.947, 2.22, 3.857], [4.655, 9.43, 10.314], [1.589, 7.326, 5.583]], "O": [[1.101, 8.104, 2.411], [7.117, 7.561, 9.955], [1.368, 2.987, 9.682], [8.114, 5.912, 2.565], [3.816, 3.861, 0.563], [5.793, 7.245, 3.752], [4.31, 5.74, 9.095], [6.99, 2.821, 5.035], [10.212, 9.736, 4.393], [5.872, 8.895, 7.762], [3.46, 6.195, 3.606], [9.092, 6.404, 8.413], [6.952, 5.515, 8.126], [9.26, 7.536, 4.408], [8.291, 1.559, 3.114], [9.987, 5.343, 5.715], [4.755, 9.087, 2.637], [3.316, 3.482, 3.116], [1.11, 1.226, 1.222], [6.58, 2.98, 9.289], [6.181, 1.352, 7.083], [4.706, 1.832, 4.769], [0.089, 5.603, 3.237], [3.519, 0.785, 6.8], [2.676, 0.398, 4.295], [9.129, 3.836, 7.979], [4.968, 4.456, 4.696], [10.038, 10.161, 9.385], [8.853, 3.922, 3.834], [4.311, 1.964, 9.023], [6.393, 0.439, 1.7], [1.816, 8.88, 0.274], [0.153, 3.793, 1.556], [3.321, 8.526, 7.648], [2.224, 4.653, 5.296], [2.325, 0.584, 9.072]], "Si": [[1.252, 5.698, 6.124], [1.662, 7.378, 1.04], [4.771, 8.257, 6.748], [0.292, 2.5, 0.547], [7.728, 6.239, 9.375], [7.585, 2.931, 3.548], [4.144, 5.506, 0.33], [3.391, 4.737, 4.184], [4.838, 10.312, 1.405], [8.742, 9.092, 4.914], [5.573, 2.417, 8.19], [0.424, 6.476, 8.824], [8.65, 0.48, 10.104], [1.77, 8.353, 6.907], [7.827, 0.153, 2.457], [6.954, 5.073, 1.65], [3.974, 0.483, 5.302], [8.895, 5.757, 4.24], [5.496, 3.035, 5.576], [2.034, 0.93, 7.483], [5.795, 8.866, 3.953]]}}, "structure_relaxed_by_dft": {"cubic_cell_side_angstrom": 10.302, "positions_angstrom": {"Al": [[7.09, 10.232, 7.4], [0.443, 9.849, 0.853], [2.436, 1.707, 2.984], [0.64, 3.506, 7.965], [4.454, 6.993, 2.386], [9.661, 5.5, 1.439], [9.971, 9.425, 7.753], [6.244, 8.993, 9.531], [3.066, 2.176, 10.14], [3.108, 9.324, 9.389], [5.891, 6.024, 5.057], [0.244, 3.734, 3.381], [4.706, 3.084, 1.953], [8.466, 5.229, 6.935], [0.866, 0.97, 5.173], [8.173, 3.438, 9.462], [5.165, 5.353, 7.682], [0.667, 7.989, 4.06]], "N": [[3.826, 1.399, 1.605], [7.594, 5.674, 5.381], [8.527, 9.471, 6.543], [8.095, 5.023, 0.258], [5.487, 5.834, 1.341], [7.385, 9.454, 3.842], [1.21, 5.301, 7.794], [1.058, 2.148, 6.873], [1.192, 9.947, 6.655], [5.122, 3.638, 7.059], [0.768, 7.976, 8.165], [8.947, 9.957, 1.319], [0.419, 6.457, 0.237], [7.374, 0.051, 9.179], [9.091, 2.122, 10.28], [6.504, 3.551, 2.36], [4.901, 6.643, 6.421], [4.871, 9.303, 5.332], [3.147, 6.684, 1.056], [0.941, 2.215, 3.859], [4.653, 9.405, 10.294], [1.586, 7.312, 5.556]], "O": [[1.053, 8.146, 2.364], [7.125, 7.559, 9.947], [1.372, 2.987, 9.676], [8.106, 5.911, 2.561], [3.811, 3.844, 0.57], [5.787, 7.219, 3.744], [4.272, 5.727, 9.079], [6.996, 2.814, 5.034], [10.198, 9.717, 4.383], [5.87, 8.883, 7.75], [3.454, 6.189, 3.598], [9.071, 6.391, 8.387], [6.925, 5.509, 8.121], [9.24, 7.522, 4.404], [8.278, 1.551, 3.12], [9.968, 5.333, 5.701], [4.746, 9.061, 2.629], [3.303, 3.468, 3.108], [1.128, 1.222, 1.236], [6.566, 2.99, 9.275], [6.172, 1.365, 7.059], [4.722, 1.813, 4.734], [0.104, 5.618, 3.233], [3.512, 0.802, 6.776], [2.672, 0.377, 4.27], [9.118, 3.828, 7.978], [4.966, 4.443, 4.684], [10.035, 10.133, 9.394], [8.848, 3.93, 3.815], [4.304, 1.957, 9.012], [6.381, 0.437, 1.706], [1.825, 8.858, 0.249], [0.16, 3.797, 1.56], [3.315, 8.518, 7.635], [2.222, 4.637, 5.288], [2.322, 0.59, 9.056]], "Si": [[1.252, 5.689, 6.11], [1.655, 7.366, 1.019], [4.765, 8.243, 6.74], [0.298, 2.494, 0.56], [7.716, 6.228, 9.365], [7.581, 2.932, 3.542], [4.127, 5.49, 0.337], [3.389, 4.726, 4.173], [4.83, 10.289, 1.398], [8.728, 9.081, 4.914], [5.558, 2.421, 8.177], [0.422, 6.474, 8.799], [8.648, 0.47, 10.1], [1.763, 8.345, 6.879], [7.817, 0.144, 2.463], [6.943, 5.071, 1.645], [3.964, 0.477, 5.28], [8.88, 5.753, 4.242], [5.496, 3.015, 5.567], [2.027, 0.941, 7.464], [5.786, 8.838, 3.948]]}}, "run_times": ["melt and quench on the learned potential PET-MAD-S 1.6 (with VASP's single points, to correct its pressure), 6 runs (97 to 102 atoms): 5,238 to 6,660 s each on 4 vCPUs (AMD EPYC, Intel Xeon).", "r²SCAN+rVV10 relaxation in VASP, 6 runs (97 to 102 atoms): 261 to 416 s each on 16 vCPUs (AMD EPYC, Intel Xeon).", "r²SCAN response to a field in VASP, 4 runs (97 to 102 atoms): 392 to 834 s each on 16 vCPUs (AMD EPYC, Intel Xeon).", "r²SCAN+rVV10 force constants in VASP, 4 runs (97 to 102 atoms): 314 to 1,457 s each on 16 vCPUs (AMD EPYC, Intel Xeon).", "r²SCAN+rVV10 elastic constants in VASP, 6 runs (97 to 102 atoms): 663 to 818 s each on 16 vCPUs (AMD EPYC).", "HSE06 levels in VASP, 4 runs (97 to 102 atoms): 78 to 121 s each on 16 vCPUs (AMD EPYC, Intel Xeon).", "r²SCAN optical spectrum in VASP, 4 runs (97 to 102 atoms): 323 to 601 s each on 16 vCPUs (AMD EPYC, Intel Xeon)."]}